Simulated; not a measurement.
{"reaction": "[Ag(H₂O)₄]⁺ + CN⁻ ⇌ [Ag(CN)(H₂O)] + 3 H₂O", "what": "Binding of CN⁻, to give Ag(I) with 1 × cyanide, at a net charge of 0", "ligand": {"name": "cyanide", "as_a_neutral_molecule": "HCN", "SMILES_without_its_movable_protons,_and_with_its_donors_numbered": "[C-:1]#[N:2]"}, "about": "An equilibrium in water at 25 °C and infinite dilution, of the sort that decides what wet etches, cleans and polishes dissolve and keep in solution. A complex here has one central atom, and is given in its lowest form found, with whatever number of bound waters that has. Ions and ligands are crossed to fill series, so many of these species would really precipitate, polymerise or react further, or form too slowly to be seen, and none of that is considered.", "series": ["Binding of CN⁻, to give M(I) with 1 × cyanide, at a net charge of 0", "Binding of L, with a charge of −1, to give Ag(I) with 1 × L, at a net charge of 0", "Binding of CN⁻, to give Ag(I) with n × cyanide, at a net charge of +1 − n"], "method": {"solvent": "There are two models of the water, both inside a continuum. The fuller one gives each solute 12 explicit outer waters, beyond any that are bound to its centre. The other has no outer waters. The continuum has no hydrogen bonds, and hydrates small or highly charged ions too weakly, so without outer waters a reaction that neutralises charge is often too favourable by many powers of ten.", "structures": "The learned potential OrbMol-v2, with a cheap continuum and corrections from DFT, searched the number of bound waters, the donors, the protons' places, the shape and the conformation. The lowest forms were then relaxed in B3LYP-D4 by PySCF, in C-PCM water with SMD's radii, with def2-SVP on H to F, def2-TZVP on heavier atoms (less the main groups' f functions), and diffuse functions on N, chalcogens and halogens. They were ranked by their free energy in ωB97M-V, the main method, less 8 kJ/mol for each bound water, which is our estimate of its gain from outer waters. The lowest was given outer waters, as were any close second and any likely form with one or two more bound waters, which may last only among outer ones. The lowest of those was then taken, by that method and the potential's vibrations, or by DFT's own where those were in doubt. It's used in every method. The model with no outer waters uses the form from which that cluster was begun, which needn't be its own lowest. Except under its clusters, a species is described below as it is with no outer waters.", "outer_waters": "The learned potential searched about 250 arrangements of the outer waters on that form, and B3LYP-D4 relaxed the whole of the likeliest cluster in which the solute keeps its protons and ligands. Its vibrations are from one-sided differences of DFT's forces, less the potential's estimate of their anharmonic error. A solute X has the chemical potential of X(H₂O)₁₂, less that of (H₂O)₁₂ at a twelfth of the liquid's concentration. One minimum so stands for the liquid's many arrangements. Bound waters may come off as it relaxes, which leaves more than 12 outer ones, and those further ones are subtracted at water's own chemical potential. The solute's conformation isn't searched again among the waters, so it may keep an inner hydrogen bond that they would really open. A free ligand, or an ion with only water's ligands, usually has the mean of two or three independent searches. Any CCSD(T) value with outer waters is ωB97M-V's, plus what CCSD(T) changes in the reaction without them, in which each proton is for this counted as H₃O⁺ less H₂O. There is none if a species has another form among the waters.", "free_energies": "All methods share the terms for nuclear motion: a rigid rotor with B3LYP-D4's unscaled harmonic vibrations, from differences of its forces, with Grimme's free-rotor entropy for modes under about 100 cm⁻¹. Small imaginary wavenumbers, which waters' nearly free turns often give, count as real. The terms include the spin's multiplicity and the symmetry number, which for a complex and its clusters is that of its donors on the nearest ideal polyhedron, halved if it's chiral and its ligand isn't. A linear complex has the whole molecule's, if that is larger. Other forms, conformers and orbital degeneracy aren't counted. Solutes are at 1 mol/L, and water is the pure liquid.", "energies": "Final energies are single points by PySCF, in the def2-TZVPD basis with density fitting, in SMD's continuum of water at 25 °C, with SMD18's radii for Br and I and at least 2 Å for each metal. Elements past Kr have def2's scalar-relativistic core potentials, and there is no other relativity, no spin–orbit coupling and no counterpoise correction. The second continuum is C-PCM, with 1.2 times the van der Waals radii (1.32 Å for H, and at least 2.4 Å for metals) and no surface tensions. The values in a vacuum are on the same structures. There most ions with two or more negative charges don't bind their last electrons, which only the basis holds in. CCSD(T) is a composite estimate of its basis limit in a vacuum, with ωB97M-V's solvation energy added: Hartree–Fock in quadruple zeta, MP2's correlation extrapolated from triple and quadruple zeta (both by PySCF), and Psi4's DLPNO-CCSD(T) less its local MP2 in triple zeta, with its normal cut-offs, but for a tight one on pairs and looser ones on triples. The bases are jun-cc-pV(n+d)Z for H, B to F and Al to Cl, cc-pwCVnZ for the d block, and aug-cc-pwCVnZ less its highest diffuse shell for the heavier p block, with core potentials from Cu on. The d block's outer cores and the heavier p block's d shells are correlated, and other cores are frozen. On 14 small reactions of ours, the local approximation was 0.014 eV (0.6% of their mean size) from canonical CCSD(T) on average, and at most 0.04 eV (3%), and bound every complex a little too weakly.", "water": "With outer waters, a water molecule's chemical potential is the step from (H₂O)₁₂ to (H₂O)₁₃, by the means of about 16 searches of each. Without them, it's that of one molecule in the continuum, at 55.34 mol/L.", "properties": "Charges, spins and Wiberg's bond orders are of ωB97M-V's orbitals in SMD, in intrinsic atomic orbitals that are built on the free atoms' Hartree–Fock orbitals. The frontier levels are that calculation's too, where the lowest empty one is often a diffuse state, and the dipole is about the centre of mass.", "tests": "Of 464 species that were searched again with twice the starts, 13 came out over 14 kJ/mol lower with outer waters, which is 2.5 powers of ten in a constant, and 13 as much higher. The largest fall was 25 kJ/mol. Of 925 searches of outer waters on ions that had several, 1 ended over 25 kJ/mol above their middle one, or the lower of two. Such a stray is left out, but wouldn't be noticed in a complex with a ligand, which nearly always has only one. In 189 reactions with no outer waters, ωB97M-V/def2-QZVPPD was 2.9 kJ/mol from the main method on average (4.2% of their free energies' mean size). In 189 reactions with no outer waters, ωB97M-V by Psi4 was 0.9 kJ/mol from the main method on average (1.3% of their free energies' mean size).", "runs": "The runs below include those on rival forms, whose warnings needn't apply to the forms that are used."}, "doubts": ["Some of these results are doubtful; see the notes after them."], "results": [{"model": "with 12 outer waters", "equation": "[Ag(H₂O)₄]⁺ + CN⁻ ⇌ [Ag(CN)(H₂O)] + 3 H₂O", "known_error": "Against 553 binding constants that were measured, or follow from measured constants, ωB97M-V's values with 12 outer waters were 2.5 powers of ten off on average (50% of their mean size), with a mean error of +1.8. The other methods' average misses were: PBE0-D3(BJ) 3.3, r²SCAN-D4 2.9, CCSD(T) 2.5 (on 131). Between like-charged cases that differ only in the ion or the ligand, the 2741 changes were off by 67% of their measured mean size, and 92% of the 1754 of a power of ten or more had the right sign. Within one oxidation state, the 2708 changes were off by 67% of their measured mean size, and 92% of the 1736 of a power of ten or more had the right sign. The check of ωB97M-V, whose marks were 2 powers of ten, 50% and 85%, was missed. For the 270 with a ligand that we class, like this one, as binding by one donor, the mean error was +0.3, with a standard deviation of 1.9. For the 47 with this case's charges, the mean error was +0.0, with a standard deviation of 2.1. For the 23 with this ion, the mean error was +0.3, with a standard deviation of 2.7. For the 3 with this ligand, the mean error was +0.3.", "scatter": "Independent searches of one solute's outer waters scatter by about 6 kJ/mol, which here is a standard deviation of about 1.4 in the value.", "log₁₀ K of binding": {"ωB97M-V": 10.3, "PBE0-D3(BJ)": 13.1, "r²SCAN-D4": 14.1}, "agreement": "The 3 methods agree in sign, and span 3.8, or 37% of ωB97M-V's value. They share the structures and the model of the water, whose errors aren't in that spread."}, {"model": "with no outer waters", "equation": "[Ag(H₂O)₅]⁺ + CN⁻ ⇌ [Ag(CN)(H₂O)₂] + 3 H₂O", "known_error": "Against 553 binding constants that were measured, or follow from measured constants, ωB97M-V's values with no outer waters were 9.3 powers of ten off on average (185% of their mean size), with a mean error of +9.3. The other methods' average misses were: PBE0-D3(BJ) 10.0, r²SCAN-D4 10.1, LC-ωPBE-D3(BJ) 10.4, CCSD(T) 9.1 (on 188). Between like-charged cases that differ only in the ion or the ligand, the 2741 changes were off by 121% of their measured mean size, and 93% of the 1754 of a power of ten or more had the right sign. Within one oxidation state, the 2708 changes were off by 120% of their measured mean size, and 93% of the 1736 of a power of ten or more had the right sign. The check of ωB97M-V, whose marks were 2 powers of ten, 50% and 85%, was missed. For the 270 with a ligand that we class, like this one, as binding by one donor, the mean error was +6.9, with a standard deviation of 5.1. For the 47 with this case's charges, the mean error was +7.4, with a standard deviation of 4.2. For the 23 with this ion, the mean error was +4.9, with a standard deviation of 3.1. For the 3 with this ligand, the mean error was +0.2.", "log₁₀ K of binding": {"ωB97M-V": 17.9, "PBE0-D3(BJ)": 21.1, "r²SCAN-D4": 21.0, "LC-ωPBE-D3(BJ)": 20.7, "CCSD(T)": 21.6}, "agreement": "The 5 methods agree in sign, and span 3.7, or 21% of ωB97M-V's value. They share the structures and the model of the water, whose errors aren't in that spread.", "in_another_continuum": {"ωB97M-V in C-PCM": 15.9}}], "free_energy's_parts_kJ_per_mol": {"ωB97M-V energy in a vacuum": -430.8, "ωB97M-V SMD solvation": 356.1, "B3LYP-D4 nuclear motion, with spin and symmetry": -27.3, "total with no outer waters": -102.0, "ωB97M-V change to the model with outer waters": 43.0, "total with 12 outer waters": -59.0}, "species": [{"species": "[Ag(H₂O)₅]⁺", "spin": "singlet", "coordination_number": 5, "shape": "trigonal bipyramidal", "bonds_to_the_centre": [{"donor": "H₂O", "B3LYP-D4_lengths_Å": [2.478, 2.481, 2.489, 2.504, 2.505], "ωB97M-V_bond_orders": [0.09, 0.09, 0.09, 0.09, 0.09]}], "ωB97M-V_charges_e": {"Ag": 0.76, "H₂O, on average": 0.05}, "most_positive_proton": {"on": "O", "ωB97M-V_charge_e": 0.422, "B3LYP-D4_bond_length_Å": 0.97}, "ωB97M-V_levels_eV": {"highest filled": -9.679, "lowest empty": 0.232}, "ωB97M-V_dipole_D": 1.98, "ωB97M-V_SMD_solvation_energy_kJ_per_mol": -294.4, "CCSD_T1_diagnostic": 0.0101, "B3LYP-D4_zero_point_energy_kJ_per_mol": 302.8, "B3LYP-D4_symmetric_stretch_of_the_bonds_to_the_centre_cm⁻¹": 212, "symmetry_number": 6, "searched": {"relaxations by the learned potential": 264, "constitutions ranked by DFT": 9, "forms that DFT began to relax": 9}, "other_forms": [{"form": "[Ag(H₂O)₄]⁺", "spin": "singlet", "shape": "tetrahedral", "donors": {"H₂O": 4}, "free_energy_above_it_with_no_outer_waters_kJ_per_mol": {"ωB97M-V": -2.3, "PBE0-D3(BJ)": -3.1, "r²SCAN-D4": 1.9, "LC-ωPBE-D3(BJ)": -5.5}}, {"form": "[Ag(H₂O)₃]⁺", "spin": "singlet", "shape": "trigonal planar", "donors": {"H₂O": 3}, "free_energy_above_it_with_no_outer_waters_kJ_per_mol": {"ωB97M-V": -5.5, "PBE0-D3(BJ)": -7.2, "r²SCAN-D4": 1.0, "LC-ωPBE-D3(BJ)": -11.2}}, {"form": "[Ag(H₂O)₂]⁺", "spin": "singlet", "shape": "linear", "donors": {"H₂O": 2}, "free_energy_above_it_with_no_outer_waters_kJ_per_mol": {"ωB97M-V": -3.4, "PBE0-D3(BJ)": -7.4, "r²SCAN-D4": 3.2, "LC-ωPBE-D3(BJ)": -12.3}}], "forms_compared_with_outer_waters": {"about": "Each is from its own search, and as DFT left it. Their free energies are by ωB97M-V and the learned potential's vibrations, and are unsure by about 10 kJ/mol. ", "forms": [{"form": "[Ag(H₂O)₄]⁺", "spin": "singlet", "shape": "tetrahedral", "donors": {"H₂O": 4}, "free_energy_kJ_per_mol": 0}, {"form": "[Ag(H₂O)₃]⁺", "spin": "singlet", "shape": "T-shaped", "donors": {"H₂O": 3}, "free_energy_kJ_per_mol": 24}]}, "its_clusters_with_outer_waters": [{"its_form_in_this_cluster": {"form": "[Ag(H₂O)₄]⁺", "spin": "singlet", "shape": "tetrahedral", "donors": {"H₂O": 4}}, "hydrogen_bonds_given_to_the_outer_waters": 8, "hydrogen_bonds_taken_from_them": 4, "ωB97M-V_charge_on_them_e": 0.33, "B3LYP-D4_bonds_to_the_centre_Å": {"H₂O": [2.318, 2.388, 2.488, 2.581]}, "ωB97M-V_chemical_potential_less_that_with_no_outer_waters_kJ_per_mol": -4.4}, {"hydrogen_bonds_given_to_the_outer_waters": 10, "hydrogen_bonds_taken_from_them": 5, "ωB97M-V_charge_on_them_e": 0.33, "B3LYP-D4_bonds_to_the_centre_Å": {"H₂O": [2.447, 2.479, 2.513, 2.534, 2.548]}, "ωB97M-V_chemical_potential_less_that_with_no_outer_waters_kJ_per_mol": -2.5}]}, {"species": "CN⁻", "spin": "singlet", "ωB97M-V_most_negative_donor's_charge_e": -0.61, "ωB97M-V_levels_eV": {"highest filled": -9.935, "lowest empty": 2.224}, "ωB97M-V_dipole_D": 0.54, "ωB97M-V_SMD_solvation_energy_kJ_per_mol": -266.2, "CCSD_T1_diagnostic": 0.0174, "B3LYP-D4_zero_point_energy_kJ_per_mol": 12.9, "symmetry_number": 1, "searched": {"relaxations by the learned potential": 88, "constitutions ranked by DFT": 1, "forms that DFT began to relax": 4}, "its_clusters_with_outer_waters": [{"hydrogen_bonds_given_to_the_outer_waters": 0, "hydrogen_bonds_taken_from_them": 3, "ωB97M-V_charge_on_them_e": -0.23, "ωB97M-V_chemical_potential_less_that_with_no_outer_waters_kJ_per_mol": -8.0}, {"hydrogen_bonds_given_to_the_outer_waters": 0, "hydrogen_bonds_taken_from_them": 3, "ωB97M-V_charge_on_them_e": -0.22, "ωB97M-V_chemical_potential_less_that_with_no_outer_waters_kJ_per_mol": -2.8}, {"hydrogen_bonds_given_to_the_outer_waters": 0, "hydrogen_bonds_taken_from_them": 5, "ωB97M-V_charge_on_them_e": -0.25, "ωB97M-V_chemical_potential_less_that_with_no_outer_waters_kJ_per_mol": -12.7}]}, {"species": "[Ag(CN)(H₂O)₂]", "spin": "singlet", "coordination_number": 3, "shape": "distorted T-shaped", "opposite_each_other": ["C of CN and H₂O"], "bonds_to_the_centre": [{"donor": "C of CN", "B3LYP-D4_lengths_Å": [2.045], "ωB97M-V_bond_orders": [0.53]}, {"donor": "H₂O", "B3LYP-D4_lengths_Å": [2.234, 2.655], "ωB97M-V_bond_orders": [0.13, 0.04]}], "ωB97M-V_charges_e": {"Ag": 0.64, "CN": -0.75, "H₂O, on average": 0.05}, "most_positive_proton": {"on": "O", "ωB97M-V_charge_e": 0.434, "B3LYP-D4_bond_length_Å": 0.971}, "ωB97M-V_levels_eV": {"highest filled": -9.754, "lowest empty": 0.7}, "ωB97M-V_dipole_D": 13.51, "ωB97M-V_SMD_solvation_energy_kJ_per_mol": -112.1, "CCSD_T1_diagnostic": 0.0134, "B3LYP-D4_zero_point_energy_kJ_per_mol": 142.3, "symmetry_number": 1, "searched": {"relaxations by the learned potential": 396, "constitutions ranked by DFT": 32, "forms that DFT began to relax": 6}, "other_forms": [{"form": "[Ag(CN)(H₂O)]", "spin": "singlet", "shape": "linear", "donors": {"C of CN": 1, "H₂O": 1}, "free_energy_above_it_with_no_outer_waters_kJ_per_mol": {"ωB97M-V": -4.9, "PBE0-D3(BJ)": -7.1, "r²SCAN-D4": -2.5, "LC-ωPBE-D3(BJ)": -7.8}}], "B3LYP-D4_harmonic_wavenumbers_cm⁻¹": "36 50 76 92 102 128 247 267 274 284 290 379 422 561 1575 1580 2236 3751 3768 3827 3846", "B3LYP-D4_atoms_Å": "Ag 0.000 0.000 0.000; C -0.164 1.078 1.730; N -0.262 1.680 2.728; O -0.868 -2.509 0.009; O 0.344 -0.688 -2.097; H 0.420 -1.655 -2.150; H -1.375 -2.625 0.828; H 1.153 -0.342 -2.507; H -0.083 -3.065 0.135", "its_clusters_with_outer_waters": [{"its_form_in_this_cluster": {"form": "[Ag(CN)(H₂O)]", "spin": "singlet", "shape": "linear", "donors": {"C of CN": 1, "H₂O": 1}}, "hydrogen_bonds_given_to_the_outer_waters": 2, "hydrogen_bonds_taken_from_them": 2, "ωB97M-V_charge_on_them_e": 0.11, "B3LYP-D4_bonds_to_the_centre_Å": {"C of CN": [2.034], "H₂O": [2.147]}, "ωB97M-V_chemical_potential_less_that_with_no_outer_waters_kJ_per_mol": 4.7}], "the_first_cluster's_B3LYP-D4_atoms_Å": "Ag 0.000 0.000 0.000; C -0.641 -0.326 1.903; N -0.922 -0.652 2.991; O -1.580 -3.096 -0.192; O 0.854 0.277 -1.950; H 0.421 -0.322 -2.626; H -1.772 -3.331 0.739; H 1.799 -0.043 -1.902; H -0.602 -2.988 -0.203; O 1.209 -3.180 -0.111; H 1.153 -3.791 0.667; H 1.791 -2.450 0.190; O 0.901 -1.505 5.029; H 0.466 -2.131 5.628; H 0.192 -1.209 4.415; O 3.001 -1.342 1.056; H 2.952 -1.834 1.913; H 2.683 -0.451 1.268; O -1.623 -3.539 2.608; H -1.508 -2.613 2.900; H -2.292 -3.919 3.198; O -0.100 -1.420 -3.760; H 0.290 -2.261 -3.425; H -1.067 -1.607 -3.796; O 3.351 -0.706 -1.752; H 3.368 -1.084 -0.852; H 3.365 -1.477 -2.369; O 0.944 -4.633 2.195; H 0.049 -4.306 2.436; H 1.567 -4.061 2.697; O -2.751 -2.279 -3.865; H -2.545 -3.119 -3.387; H -3.372 -1.810 -3.288; O -1.856 -4.487 -2.474; H -1.849 -4.101 -1.557; H -2.302 -5.344 -2.406; O 0.869 -3.834 -2.725; H -0.023 -4.242 -2.757; H 1.021 -3.638 -1.768; O 3.266 -2.750 -3.612; H 3.974 -3.407 -3.527; H 2.438 -3.242 -3.421; O 2.663 -2.777 3.382; H 2.067 -2.310 4.025; H 3.443 -3.044 3.891"}], "notes_on_the_results": {"doubts": ["[Ag(H₂O)₅]⁺: It has an imaginary wavenumber of 127i cm⁻¹, which was counted as real, so it may not be a minimum."]}, "run_times": ["a search by a learned potential (OrbMol-v2, with a cheap continuum), with single points by B3LYP-D4 in C-PCM water in PySCF, 4 runs (2 to 13 atoms): 18 to 96 s each on 8 vCPUs (AMD EPYC, Intel Xeon).", "relaxation of the likeliest forms by B3LYP-D4 in C-PCM water, in PySCF, 5 runs (2 to 13 atoms): 17 to 245 s each on 4 vCPUs (AMD EPYC, Intel Xeon).", "a search by a learned potential (OrbMol-v2, with a cheap continuum), with single points and forces by B3LYP-D4 in C-PCM water in PySCF, 3 runs (9 to 16 atoms): 61 to 161 s each on 8 vCPUs (AMD EPYC, Intel Xeon).", "relaxation of the likeliest forms by B3LYP-D4 in C-PCM water, in PySCF, 2 runs (16 atoms): 109 to 326 s each on 8 vCPUs (AMD EPYC).", "vibrations by B3LYP-D4 in C-PCM water, in PySCF, 7 runs (2 to 13 atoms): 5 to 359 s each on 4 vCPUs (AMD EPYC, Intel Xeon).", "def2-TZVPD single points in PySCF, in four functionals in SMD water, and in ωB97M-V also in C-PCM and a vacuum, 9 runs (2 to 16 atoms): 11 to 251 s each on 4 vCPUs (AMD EPYC, Intel Xeon).", "vibrations by B3LYP-D4 in C-PCM water, in PySCF (16 atoms): 132 s on 16 vCPUs (AMD EPYC).", "a search of outer waters by a learned potential (OrbMol-v2, with a cheap continuum), 10 runs (38 to 52 atoms): 283 to 834 s each on 32 vCPUs (AMD EPYC, Intel Xeon).", "relaxation with outer waters by B3LYP-D4 in C-PCM water, in PySCF, 10 runs (38 to 52 atoms): 224 to 910 s each on 16 vCPUs (AMD EPYC).", "def2-TZVPD single points in PySCF, in three functionals in SMD water, 7 runs (42 to 52 atoms): 525 to 1,199 s each on 16 vCPUs (AMD EPYC).", "vibrations with outer waters by B3LYP-D4 in C-PCM water, in PySCF, 8 runs (38 to 52 atoms): 590 to 1,834 s each on 32 vCPUs (AMD EPYC, Intel Xeon).", "def2-TZVPD single points in PySCF, in three functionals in SMD water, 3 runs (38 atoms): 683 to 754 s each on 8 vCPUs (AMD EPYC).", "a search for forms with more bound waters by a learned potential (OrbMol-v2, with a cheap continuum), with single points by B3LYP-D4 in C-PCM water in PySCF (12 atoms): 33 s on 8 vCPUs (AMD EPYC)."]}